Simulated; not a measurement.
{"material": "Hf0.5Zr0.5O2 with Y on 6.25% of the cation sites and P on 6.25% of the cation sites, stress-free", "series": ["Hf0.5Zr0.5O2 with 2 Y on cation sites and 2 X on cation sites, in a cell of 32 formula units, stress-free: the element X changes", "Hf0.5Zr0.5O2 with 2 X on cation sites and 2 P on cation sites, in a cell of 32 formula units, stress-free: the element X changes", "Hf0.5Zr0.5O2 with n Y on cation sites and n P on cation sites, in a cell of 32 formula units, stress-free: the number n changes", "Fluorite oxides with 2 Y on cation sites and 2 P on cation sites, in a cell of 32 formula units, stress-free: the host changes"], "method": "Plane-wave PAW DFT in our DFT code, with static nuclei, in a neutral periodic cell of 32 formula units, Hf14Zr14Y2P2O64. Structures were searched with the learned potential PET-MAD, which also proposed the steps, and relaxed on r²SCAN+rVV10's forces at the k-point (¼, ¼, ¼). Values in r²SCAN, PBEsol and LDA are each relaxed again in that functional, on its own lattice, and HSE06's are single points on the r²SCAN+rVV10 structures. Energies, gaps and charges are taken on four k-points that include Γ, after a search for lower electronic states, which also tries spin in the main method, and in the others if the gap is narrow. A gap is between the last filled and the first empty level there, a defect's included. The smooth cutoff is centred at 570 eV, or 510 eV in HSE06. The cell's edges are free and its angles held. The polar phase's long axis is a, its polar and spacer layers alternate along b, and its polar axis is c. Space groups are those of the pure oxides. The starting state was tested for a plateau by relaxing its atoms further, towards 0.001 eV/Å, and then its cell if they moved, and any fall of over 0.5 meV per formula unit was kept. The reversed states and any minimum on a route weren't tested so. The cations are in one fixed quasi-random arrangement. Coordinations are Hoppe's effective ones, with their weighted bond lengths. The dopants' and vacancies' sites aren't searched again in the reversed state, so it can differ in energy. Uniform reversal is a climbing elastic band on which the rows of anions along c are held in step, as is the ions' net shift along a and b. The atoms are otherwise free. A barrier is its top over the starting state. That top wasn't tested for a second unstable direction, so a lower way may lie beside it. The polarisation is half the charge that a reversal moves along c, by Berry phases. Those phases, and the images' and the reversed state's energies, are at (¼, ¼, ¼). The steepest slope is the field along c at which the band's own path would run downhill throughout. Nothing is relaxed in a field, so it only estimates the intrinsic coercive field. Real films switch by nuclei and moving walls, at lower fields. The free path holds no atoms, and its barrier depends on the cell's size. It was searched with PET-MAD, on which its way between the saddles rests. The other methods have only the saddle that is highest in the main one.", "known_errors": ["The checks against measurements give mean differences, for r²SCAN+rVV10 unless another method is named. Our marks were set beforehand. A value's is in brackets, and changes between compositions or stresses have to be within 50% of their size, with 80% going the right way.", "The polarisation by the tetragonal route, against spontaneous ones inferred from Y-doped HfO2 films: 12% off on 3 values (mark 20%). This met our marks.", "That polarisation, against √3 times the remanent one of (111) HfO2 films with Ce, Y or Zr: 2.1 times as large on 5 values (mark 20%); the changes are 46% off; 2 of 2 go the right way. This missed our marks. A remanent value counts only the part of a film that is polar and switches.", "The steepest slope of a uniform reversal's energy against its polarisation, on the route where it's least, against the coercive fields along c of (111) HfO2 films with Ce, Y or Zr: 7.7 times as large on 5 values (mark 50%). This missed our marks. Films switch by nuclei and moving walls.", "Barriers have no measured values. Other dopants weren't checked, nor the effects of vacancies or strain.", "VASP's r²SCAN+rVV10 differs by 4% on 22 barriers (of 74 meV per formula unit on average).", "In undoped crystals, on 24 barriers (of 106 meV per formula unit on average), the differences from the RPA are 5% for r²SCAN+rVV10, 7% for r²SCAN, 5% for PBEsol, 9% for LDA and 12% for HSE06.", "The free path is searched twice, the second time harder, and the lower sound one is kept. ", "Our DFT code warns that the Berry phases' mesh is coarse, but 2×2×4 k-points changed 15 polarisations by 0.3% at most.", "Another quasi-random arrangement of the dopants changed 48 uniform barriers by 11% on average, and 37 meV per formula unit at most."], "doubts": ["Some of these results are doubtful; see the notes after them."], "starting_state": {"r²SCAN+rVV10": {"a_b_c_A": [5.29, 5.05, 5.09], "volume_per_cation_site_A3": 33.99, "by_element": {"Y": {"coordination": 6.3, "bond_A": 2.247, "bader_charge_e": 2.25}, "Hf": {"coordination": 6.4, "bond_A": 2.12, "bader_charge_e": 2.73}, "Zr": {"coordination": 6.4, "bond_A": 2.135, "bader_charge_e": 2.69}, "P": {"coordination": 4.0, "bond_A": 1.565, "bader_charge_e": 3.84}, "O": {"coordination": 3.0, "bond_A": 2.057, "bader_charge_e": -1.37}}, "mean_anion_shifts_from_fluorite_A": {"tetragonal_along_a": 0.363, "polar_along_c": 0.247, "antipolar_along_c": 0.317}}, "gap_eV": {"r²SCAN+rVV10": 4.32, "HSE06": 5.47}}, "uniform_reversal": {"by the tetragonal structure": {"motion": "The threefold oxygens go back through their fluorite sites, and the same layers end polar.", "no_band_to_a_reversed_state": "In r²SCAN+rVV10 the reversed state relaxed to a structure nearer to the tetragonal phase. It ended 0.35 Å rms from the pure tetragonal phase, with 3 atoms over 0.7 Å from its sites, and 12% of the way to the antipolar phase.", "r²SCAN+rVV10": {"tetragonal_minimum": "a distorted one, in which only 36% of the Hf and Zr that could have eight bonds keep them", "anions'_mean_travel_against_the_cations_A": 0.245, "effective_charge_of_an_anion_over_that_travel_e": -1.94, "images": {"charge_switched_uC_per_cm2": [0.0, 8.0, 16.5, 20.5, 28.3, 37.0, 44.8], "energy_meV_per_formula_unit": [0.0, 11.3, 38.7, 18.7, 7.7, -8.6, -17.7], "largest_force_left_eV_per_A": 0.05}}, "top": {"r²SCAN+rVV10": {"a_b_c_A": [5.299, 5.085, 5.08], "volume_per_cation_site_A3": 34.22, "by_element": {"Y": {"coordination": 6.3, "bond_A": 2.252, "bader_charge_e": 2.25}, "Hf": {"coordination": 6.1, "bond_A": 2.112, "bader_charge_e": 2.73}, "Zr": {"coordination": 6.2, "bond_A": 2.128, "bader_charge_e": 2.69}, "P": {"coordination": 3.9, "bond_A": 1.565, "bader_charge_e": 3.82}, "O": {"coordination": 2.9, "bond_A": 2.055, "bader_charge_e": -1.38}}, "mean_anion_shifts_from_fluorite_A": {"tetragonal_along_a": 0.355, "polar_along_c": 0.152, "antipolar_along_c": 0.196}}, "gap_eV": {"r²SCAN+rVV10": 4.28, "HSE06": 5.42}}}, "with the layers changing roles": {"motion": "The spacer layers turn polar as the polar ones turn into spacers. Halfway is the Pbcn structure, or the tetragonal one where the antipolar shift vanishes.", "no_band_to_a_reversed_state": "In r²SCAN+rVV10 the reversed state relaxed to a structure nearer to the tetragonal phase. It ended 0.31 Å rms from the pure tetragonal phase, with 0 atoms over 0.7 Å from its sites, and 12% of the way to the antipolar phase."}, "across the cation planes": {"motion": "The threefold oxygens go on through a plane of cations, by the Pbcm structure. That moves charge the opposite way to the other two routes.", "barrier_meV_per_formula_unit": {"r²SCAN+rVV10": 151.0, "PBEsol": 149.9, "LDA": 139.5, "HSE06": 182.0}, "polarisation_uC_per_cm2": {"r²SCAN+rVV10": 81.3, "PBEsol": 81.1, "LDA": 78.5}, "steepest_slope_as_a_field_there_and_back_MV_per_cm": {"LDA": [26.6, 30.9]}, "reversed_state's_energy_meV_per_formula_unit": {"r²SCAN+rVV10": 8.5, "PBEsol": 8.0, "LDA": 11.0}, "no_field": "In r²SCAN+rVV10 and PBEsol the band takes another way, or is too irregular for one.", "r²SCAN+rVV10": {"anions'_mean_travel_against_the_cations_A": 0.842, "effective_charge_of_an_anion_over_that_travel_e": -2.05, "images": {"charge_switched_uC_per_cm2": [0.0, 0.2, 7.1, 17.8, 29.8, 45.9, 60.8, 74.7, 100.6, 120.7, 131.8, 134.9, 145.8, 151.3, 156.3, 162.6], "energy_meV_per_formula_unit": [0.0, 29.4, 46.1, 86.7, 100.6, 128.6, 146.7, 150.9, 146.0, 123.2, 112.3, 113.8, 66.7, 41.0, 12.2, 8.5], "largest_force_left_eV_per_A": 0.08}}, "top": {"r²SCAN+rVV10": {"a_b_c_A": [5.292, 4.994, 5.013], "volume_per_cation_site_A3": 33.12, "by_element": {"Y": {"coordination": 6.5, "bond_A": 2.289, "bader_charge_e": 2.25}, "Hf": {"coordination": 6.1, "bond_A": 2.114, "bader_charge_e": 2.71}, "Zr": {"coordination": 6.2, "bond_A": 2.131, "bader_charge_e": 2.67}, "P": {"coordination": 4.0, "bond_A": 1.561, "bader_charge_e": 3.86}, "O": {"coordination": 2.8, "bond_A": 2.047, "bader_charge_e": -1.37}}, "mean_anion_shifts_from_fluorite_A": {"tetragonal_along_a": 0.381, "polar_along_c": 0.625, "antipolar_along_c": 0.619}}, "gap_eV": {"r²SCAN+rVV10": 4.11, "HSE06": 5.23}}}}, "lowest_free_path_found": {"search": "PET-MAD relaxed 2 paths, towards 1 reversed state. The one that was kept, by its r²SCAN+rVV10 top, began as the route across the cation planes, taken by single rows of oxygen. It has 8 high summits in PET-MAD, of which r²SCAN+rVV10 refined 2.", "barrier_meV_per_formula_unit": {"r²SCAN+rVV10": 105.4, "r²SCAN": 106.4, "PBEsol": 96.2, "LDA": 96.6, "HSE06": 110.9}, "r²SCAN+rVV10": {"barrier_eV_per_cell": 3.37, "barrier_over_the_lowest_uniform_one": 0.7, "rows_of_oxygen_at_the_top": {"under a fifth of the way": 0, "on their way": 0, "over four fifths of the way": 8}}, "top": {"r²SCAN+rVV10": {"a_b_c_A": [5.263, 5.11, 5.053], "volume_per_cation_site_A3": 33.97, "by_element": {"Y": {"coordination": 6.5, "bond_A": 2.264, "bader_charge_e": 2.25}, "Hf": {"coordination": 6.4, "bond_A": 2.117, "bader_charge_e": 2.72}, "Zr": {"coordination": 6.5, "bond_A": 2.144, "bader_charge_e": 2.69}, "P": {"coordination": 3.5, "bond_A": 1.544, "bader_charge_e": 3.75}, "O": {"coordination": 3.1, "bond_A": 2.068, "bader_charge_e": -1.37}}, "mean_anion_shifts_from_fluorite_A": {"tetragonal_along_a": 0.325, "polar_along_c": 0.951, "antipolar_along_c": 0.989}}, "gap_eV": {"r²SCAN+rVV10": 4.29, "HSE06": 5.42}}}, "changes": {"from": "Hf0.5Zr0.5O2, stress-free", "the barrier to uniform reversal across the cation planes, in meV per formula unit": {"r²SCAN+rVV10": 2.8, "PBEsol": -2.5, "LDA": -8.8, "HSE06": 0.5, "methods_agree_on_the_sign": "no among these, but there is no value in r²SCAN"}, "the barrier on the lowest free path found, in meV per formula unit": {"methods_agree_on_the_sign": "yes"}, "the polarisation that reverses across the cation planes, in μC/cm²": {"r²SCAN+rVV10": 14.0, "PBEsol": 14.1, "LDA": 11.8, "methods_agree_on_the_sign": "yes among these, but there is no value in r²SCAN"}}, "r²SCAN+rVV10_structure_at_the_top_across_the_cation_planes": {"cell_A": [[10.584, 0.0, 0.0], [0.0, 9.987, 0.0], [0.0, 0.0, 10.026]], "fractional_positions": {"Y": "0.0200 0.0027 0.9750; 0.4971 0.5082 0.4752", "Hf": "0.0173 0.0066 0.4676; 0.9927 0.2307 0.7183; 0.0099 0.5121 0.4840; 0.9718 0.7451 0.2323; 0.2625 0.2324 0.4994; 0.2517 0.7279 0.4600; 0.4829 0.2470 0.2141; 0.4852 0.2348 0.7131; 0.5154 0.5108 0.9589; 0.4784 0.7602 0.2180; 0.7453 0.0264 0.7320; 0.7672 0.2423 0.9828; 0.7626 0.2461 0.4774; 0.7712 0.7492 0.9828", "Zr": "0.9799 0.2415 0.2283; 0.0108 0.5118 0.9699; 0.9810 0.7334 0.7373; 0.2343 0.0197 0.2246; 0.2372 0.9905 0.7366; 0.2668 0.2440 0.9635; 0.2261 0.5023 0.7204; 0.2859 0.7210 0.9760; 0.5174 0.0190 0.9822; 0.5096 0.0109 0.4558; 0.7345 0.0157 0.2275; 0.7293 0.5178 0.2306; 0.7354 0.4895 0.7190; 0.7528 0.7407 0.4702", "P": "0.2212 0.4870 0.2221; 0.5303 0.7717 0.7326", "O": "0.1319 0.1544 0.1023; 0.1279 0.1481 0.3566; 0.1247 0.1348 0.6048; 0.1334 0.1454 0.8431; 0.0912 0.4239 0.2638; 0.1818 0.4102 0.5102; 0.0329 0.4271 0.7125; 0.1767 0.4102 0.9255; 0.1668 0.5942 0.1201; 0.0934 0.6625 0.3686; 0.1152 0.6535 0.6123; 0.1255 0.6512 0.8641; 0.0583 0.9278 0.2341; 0.1888 0.9105 0.5083; 0.0577 0.9152 0.7368; 0.2175 0.9102 0.9387; 0.3734 0.1075 0.1009; 0.3683 0.1233 0.3468; 0.3774 0.0757 0.6029; 0.3864 0.0992 0.8484; 0.2970 0.3619 0.1784; 0.4423 0.3056 0.5087; 0.3055 0.3109 0.7261; 0.4527 0.3249 0.9861; 0.4091 0.6095 0.0938; 0.3100 0.5593 0.3218; 0.3436 0.5998 0.5808; 0.3642 0.5719 0.8529; 0.2926 0.8231 0.2246; 0.4307 0.8246 0.4291; 0.3876 0.7985 0.7499; 0.4521 0.8378 0.0190; 0.6264 0.1609 0.1022; 0.6211 0.1653 0.3488; 0.6288 0.1370 0.5978; 0.6309 0.1563 0.8484; 0.5545 0.4246 0.2370; 0.6973 0.4353 0.4845; 0.5531 0.4294 0.7193; 0.6995 0.4232 0.9281; 0.6432 0.6369 0.0863; 0.6150 0.6609 0.3441; 0.5902 0.6964 0.6097; 0.5983 0.6888 0.8455; 0.5499 0.9474 0.2250; 0.6877 0.9271 0.4475; 0.5774 0.9174 0.7316; 0.7022 0.9366 0.9786; 0.8723 0.1047 0.1043; 0.8739 0.1054 0.3485; 0.8824 0.0932 0.5954; 0.8779 0.1223 0.8495; 0.8051 0.3328 0.2189; 0.9410 0.3257 0.4536; 0.8078 0.3136 0.6908; 0.9460 0.3291 0.0045; 0.8883 0.5899 0.1084; 0.8639 0.6033 0.3511; 0.8636 0.6123 0.5985; 0.8637 0.5999 0.8501; 0.7959 0.8238 0.2019; 0.9234 0.8358 0.4421; 0.8133 0.8395 0.7439; 0.9580 0.7987 0.9988"}}, "notes_on_the_results": {"doubts": ["In r²SCAN+rVV10 the band by the tetragonal structure turns sharply at its highest image, which thus wasn't climbing when the band ended. So that barrier is only that image's height, and may be no saddle's.", "In r²SCAN, the reversed state of the route across the cation planes distorted past our own limits for counting it as that phase, or changed its variant. It ended 0.34 Å rms from the pure polar phase, with 7 atoms over 0.7 Å from its sites, and 29% of the way to the Pbcn phase."]}, "run_times": ["tighter r²SCAN+rVV10 relaxations of the phases in our DFT code, 10 runs (96 atoms): 63 to 94 s each on 8 vCPUs (AMD EPYC 9755).", "one route's r²SCAN+rVV10 relaxations and elastic bands in our DFT code, with starts and steps from PET-MAD, 3 runs (96 atoms): 468 to 1,902 s each on 8 vCPUs (AMD EPYC 9755).", "a search for paths with PET-MAD, and its r²SCAN+rVV10 saddles in our DFT code, 2 runs (96 atoms): 1,229 to 1,857 s each on 16 vCPUs (AMD EPYC 9755).", "r²SCAN+rVV10 single points in our DFT code, with a search for lower electronic states and Bader charges (96 atoms): 1,790 s on 8 vCPUs (AMD EPYC 9755).", "the phases, bands and saddle relaxed again in r²SCAN, in our DFT code, with steps from PET-MAD (96 atoms): 360 s on 8 vCPUs (AMD EPYC 9755).", "tighter r²SCAN relaxations of the phases in our DFT code (96 atoms): 217 s on 8 vCPUs (AMD EPYC 9755).", "r²SCAN single points in our DFT code, with a search for lower electronic states (96 atoms): 468 s on 8 vCPUs (AMD EPYC 9755).", "the phases, bands and saddle relaxed again in PBEsol, in our DFT code, with steps from PET-MAD (96 atoms): 754 s on 8 vCPUs (AMD EPYC 9755).", "tighter PBEsol relaxations of the phases in our DFT code (96 atoms): 177 s on 8 vCPUs (AMD EPYC 9755).", "PBEsol single points in our DFT code, with a search for lower electronic states (96 atoms): 177 s on 8 vCPUs (AMD EPYC 9755).", "the phases, bands and saddle relaxed again in LDA, in our DFT code, with steps from PET-MAD (96 atoms): 1,192 s on 8 vCPUs (AMD EPYC 9755).", "tighter LDA relaxations of the phases in our DFT code (96 atoms): 192 s on 8 vCPUs (AMD EPYC 9755).", "LDA single points in our DFT code, with a search for lower electronic states (96 atoms): 122 s on 8 vCPUs (AMD EPYC 9755).", "HSE06 single points in our DFT code, with a search for lower electronic states (96 atoms): 60 s on one H100.", "r²SCAN+rVV10 single points in our DFT code, with a search for lower electronic states and Berry phases (96 atoms): 1,522 s on 8 vCPUs (AMD EPYC 9755).", "PBEsol single points in our DFT code, with a search for lower electronic states and Berry phases (96 atoms): 233 s on 8 vCPUs (AMD EPYC 9755).", "LDA single points in our DFT code, with a search for lower electronic states and Berry phases (96 atoms): 220 s on 8 vCPUs (AMD EPYC 9755).", "r²SCAN+rVV10 single points in our DFT code, with a search for lower electronic states (96 atoms): 254 s on 8 vCPUs (AMD EPYC 9755)."]}